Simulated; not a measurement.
{"formula": "K4B10O15(OH)4", "space_group": "C2/c", "property": "band gap", "method": {"name": "HSE06, without phonons or spin–orbit coupling, but for the values that name the coupling", "program": "dft"}, "notes": ["Coordinates of k are in the reciprocal axes of the conventional cell."], "structure": {"cell": {"a": 18.021, "b": 6.852, "c": 13.239, "beta": 95.19}, "sites": [["K", "8f", 0.0611, 0.1333, 0.4326], ["K", "8f", 0.2162, 0.3907, 0.347], ["H", "8f", 0.0625, 0.3428, 0.2239], ["H", "8f", 0.1684, 0.0912, 0.8451], ["B", "8f", 0.036, 0.34, 0.83], ["B", "8f", 0.0828, 0.1569, 0.6879], ["B", "8f", 0.109, 0.3909, 0.9977], ["B", "8f", 0.1303, 0.1645, 0.1453], ["B", "8f", 0.2259, 0.4038, 0.0993], ["O", "4e", 0, 0.5392, 0.25], ["O", "8f", 0.019, 0.2063, 0.6299], ["O", "8f", 0.0731, 0.4598, 0.9104], ["O", "8f", 0.0887, 0.2327, 0.0495], ["O", "8f", 0.0939, 0.2267, 0.233], ["O", "8f", 0.0957, 0.2191, 0.7866], ["O", "8f", 0.136, 0.0474, 0.6455], ["O", "8f", 0.1739, 0.4949, 0.0317], ["O", "8f", 0.2049, 0.0123, 0.8883], ["O", "8f", 0.2089, 0.2414, 0.1503]], "relaxed_in": "r²SCAN", "starting_structure": "a measured one from the Crystallography Open Database"}, "values": {"band_gap_eV": 7.01, "gap_type": "direct", "valence_top_at": "Γ", "conduction_bottom_at": "Γ", "least_direct_gap_eV": 7.01, "band_gap_with_spin_orbit_eV": 7.01}, "ground_state": {"method": "r²SCAN", "program": "dft", "energy_above_hull_meV_per_atom": 0, "band_gap_eV": 5.84, "magnetic_order": "none"}, "notes_on_the_results": {"notes": ["The valence bands are as high at the zone-boundary point k = (1, 0, 0), to within 0.01 eV.", "Spin–orbit coupling doesn't change the gap in r²SCAN on this structure, and so is taken not to change HSE06's."], "on_the_method": {"known_error": "In our tests on 19 crystals other than halides to which it gave over 6 eV, HSE06 missed the measured gap, mostly an edge of absorption, by 0.65 eV on average, and was usually too narrow."}}, "run_times": {"this_property": ["HSE06 single point with band energies (74 atoms, 9 k-points, bands at 5 k-points): 34 s on 32 vCPUs (AMD EPYC).", "r²SCAN+SOC single point with band energies (74 atoms, 15 k-points, with a search for the band edges over many further k-points): 52 s on 16 vCPUs (AMD EPYC).", "Together these used 32 vCPU-minutes.", "Of these, the runs added for a study of the band edges with spin–orbit coupling (methods run: r²SCAN+SOC) used 14 vCPU-minutes.", "A calculation may also rest on runs that weren't added for it."]}}